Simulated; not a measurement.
{"formula": "Sr3US7", "space_group": "Imm2", "property": "orbital make-up of the electronic states", "method": {"name": "r²SCAN+rVV10, with Löwdin's projections of the states", "program": "our DFT code", "known_error": "In our tests on 61 crystals, our DFT code and VASP agreed within 0.05 eV on a centre and 1 point on a share nine times in ten, but another choice of orbitals often changes a share by 10 to 60% of itself, and typically moves a centre by 0.1 eV, or by 0.3 for an early metal's d and 0.7 for a metal's p."}, "notes": ["Our DFT code projects the states on free atoms' orbitals, made orthogonal by Löwdin's method, and our own script averages over energy, so counts and shares are approximate.", "A shell's centre is the mean energy of the middle 80% of its filled states, over all its element's atoms, and its marks are the means around their 10% and 90% points. Its count includes its share of the bonds, so a formally empty shell has one too.", "Energies are from the valence-band top, and states are counted down to −12 eV, or −17 for U 6d and S 3p. A shell may have gaps between its marks, so its centre is a mean and needn't be a level. Weight in a distant band can pull a mark far out, and the centre too.", "In reality the 5f states of U are much changed by spin–orbit coupling and by correlation, which are left out, so their figures are only a rough guide.", "The shares of the highest filled and the lowest empty state are means over any states that are degenerate with them. Those within 0.3 eV can differ, since a flatter band nearby can outweigh that state.", "The rest of the states lies in shells that aren't named, such as most elements' outer s, or in no orbital, as between the atoms. Most metals' empty p shells aren't projected on, so their neighbours' counts and shares take in part of that weight.", "The empty d shell of Sr is projected on for the shares, and not for the counts.", "The d shells of Sr and U are wide enough to take in part of the neighbours' states, so their weight in the filled states can be too high.", "The remaining notes are on the crystal's structure and ground state.", "A partly filled 5f shell has several states in r²SCAN, and a calculation can end in one that is up to 0.1 eV per atom above the lowest, with another gap and another ranking of the magnetic orders.", "The ground state's moments on uranium are the spins alone, without the orbital moments that spin–orbit coupling brings. The real moments on uranium, and their order, may be quite different, or they may vanish.", "r²SCAN puts the filled 5f levels of uranium too high and the empty ones too low, so the real gap may be much wider than r²SCAN's.", "The ground state's two gaps alone don't show whether spin–orbit coupling has inverted the bands.", "With spin–orbit coupling a gap in r²SCAN+rVV10 is usually too narrow, unless the bands are inverted, so it needn't be nearer the real one than the gap without.", "r²SCAN+rVV10 can choose the wrong magnetic order, or give one to a crystal that really has none."], "caution": "The crystal's structure or ground state is in some doubt; see the notes after the results.", "structure": {"cell": {"a": 5.434, "b": 11.473, "c": 8.77}, "sites": [["Sr", "2a", 0, 0, 0], ["Sr", "4d", 0, 0.2601, 0.2956], ["U", "2b", 0, 0.5, 0.9099], ["S", "2a", 0, 0, 0.3456], ["S", "4c", 0.3073, 0, 0.7075], ["S", "4d", 0, 0.2649, 0.9484], ["S", "4d", 0, 0.4089, 0.6031]], "relaxed_in": "r²SCAN+rVV10", "starting_structure": "a calculated one, made by putting other elements into a structure from the Materials Project or the Crystallography Open Database and relaxing it with the learned potential PET-OMat"}, "values": {"filled_shells": {"U 6d": {"electrons_per_atom": 2.4, "centre_eV": null, "lower_mark_eV": null, "upper_mark_eV": -2.4}, "U 5f": {"electrons_per_atom": 2.9, "centre_eV": -0.96, "lower_mark_eV": -2.8, "upper_mark_eV": -0.1}, "S 3p": {"electrons_per_atom": 4.7, "centre_eV": -3.22, "lower_mark_eV": -5.5, "upper_mark_eV": -1.6}}, "shares_within_0.3_eV_of_the_valence_band_top_percent": {"U 5f": 83, "S 3p": 13, "Sr 4d": 2, "U 6d": 1, "the rest": 1}, "shares_within_0.3_eV_of_the_conduction_band_bottom_percent": {"U 5f": 78, "S 3p": 15, "Sr 4d": 3, "U 6d": 1, "the rest": 3}, "shares_of_the_highest_filled_state_percent": {"U 5f": 74, "S 3p": 23, "Sr 4d": 3, "the rest": 1}, "shares_of_the_lowest_empty_state_percent": {"S 3p": 54, "U 5f": 28, "Sr 4d": 8, "the rest": 10}, "other_spins_edge_below_the_valence_band_top_eV": 1.09, "other_spins_edge_above_the_conduction_band_bottom_eV": 0.06, "top_and_bottom_have_opposite_spins": false}, "ground_state": {"method": "r²SCAN+rVV10", "program": "our DFT code", "energy_above_hull_meV_per_atom": 12, "magnetic_order": "ferromagnetic", "kind_of_order_is_decided_in_this_method": false}, "notes_on_the_results": {"notes": ["Part of U 6d lies far down, among the s bands, which pull its lower mark down to −12.8 eV, and can pull its centre too, which comes out at −5.19 eV, so neither is given as a value.", "The remaining notes are on the crystal's structure and ground state.", "The magnetic order is undecided, since the lowest states are too close to rank with confidence."]}, "run_times": {"this_property": ["Our DFT code, r²SCAN+rVV10 single point with density of states, 2 runs (11 atoms, 7×7×7 k-mesh, 12×12×12 k-mesh for the density of states, spin-polarised): 92 to 93 s each on 16 vCPUs (AMD EPYC).", "Of these, the runs added for the analysis of the shells (methods run: r²SCAN+rVV10) used 25 vCPU-minutes.", "Of these, the runs added for the analysis of the band edges (methods run: r²SCAN+rVV10) used 25 vCPU-minutes.", "A calculation may also rest on runs that weren't added for it."]}}